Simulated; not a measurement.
{"formula": "Cs2UO2Cl4", "space_group": "C2/m", "property": "relaxed structure and formation energy", "method": {"name": "r²SCAN+rVV10", "program": "dft", "known_error": "On compounds of Pa to Cm in our tests, with or without rVV10, it missed over 50 measured formation enthalpies by 0.07 to 0.08 eV per atom and 147 volumes by 2.2% on average."}, "notes": ["A learned potential took the relaxation's first steps, and DFT finished it. No distortion of lower symmetry was looked for, except any that an order of spins or orbitals brings, so the crystal may be unstable against one.", "The values with spin–orbit coupling rest on a further run, with no atom moved. All the others leave it out. With Pa to Cm we haven't tested the coupling's effect on the formation energy, which can differ much between functionals.", "The hull is built from a list of measured and predicted phases of these elements, in the same method. Most of those were relaxed by a learned potential and then loosely by DFT, which in a few left the potential's cell as it was.", "In our tests the cohesive energies of Th to Cm missed by up to 1 eV per atom.", "The formation energy is relative to bcc Cs, α-U, O₂ molecules and Cl₂ molecules.", "Our list of phases has no other structure of this formula, so none was compared.", "Uranium has no stable isotope, so this crystal is radioactive.", "Where empty 5f levels set the gap, that in r²SCAN+rVV10 can be far narrower than a hybrid functional's, and we haven't tested it against measurement.", "With spin–orbit coupling a gap in r²SCAN+rVV10 is usually too narrow, so it needn't be nearer the real one than the gap without."], "values": {"formation_energy_eV_per_atom": -2.594, "energy_above_hull_meV_per_atom": 0, "cohesive_energy_eV_per_atom": 4.65, "band_gap_eV": 2.57, "gap_is_direct": false, "least_direct_gap_eV": 2.58, "density_g_per_cm3": 4.41, "volume_Å3_per_atom": 28.32, "magnetic_order": "none", "formation_energy_with_spin_orbit_eV_per_atom": -2.605, "band_gap_with_spin_orbit_eV": 2.31, "least_direct_gap_with_spin_orbit_eV": 2.31, "dimensions_of_bonding": 3, "is_polar": false, "nearest_neighbours_Å": {"U–O": 1.78, "U–Cl": 2.67, "Cs–O": 3.19}, "neighbours": {"Cs": "3 O (1 at 3.19 and 2 at 3.85 Å) and 8 Cl at 3.52 to 3.62 Å [1 more O at 4.50 Å]", "U": "2 O at 1.78 Å (180° apart) and 4 Cl at 2.67 Å [UO₂Cl₄ octahedron, uneven bonds]", "O": "1 U at 1.78 Å and 3 Cs (1 at 3.19 and 2 at 3.85 Å)", "Cl": "1 U at 2.67 Å and 4 Cs at 3.52 to 3.62 Å"}, "lowest_mixture_of_other_formulas": [{"formula": "UO2Cl2", "space_group": "Pnma", "share_of_atoms": 0.556, "formation_energy_eV_per_atom": -2.645, "structure_is_from": "the Materials Project"}, {"formula": "CsCl", "space_group": "Pm-3m", "share_of_atoms": 0.444, "formation_energy_eV_per_atom": -2.341, "structure_is_from": "the Materials Project"}], "energy_above_that_mixture_meV_per_atom": -84}, "measured": ["Measured at 100 K: a = 11.829 Å, b = 7.648 Å, c = 5.781 Å and β = 100.38° (Schnaars and Wilson, Inorganic Chemistry, 2013; COD 4336998). The relaxed volume is 0.9% smaller. In the measured cell, the relaxed fractional coordinates put every atom within 0.03 Å of its measured place.", "Measured: volume 29.24 Å³/atom (diffraction).", "Measured: volume 28.39 Å³/atom (20 K, diffraction)."], "structure": {"cell": {"a": 11.818, "b": 7.581, "c": 5.805, "beta": 101.41}, "sites": [["Cs", "4i", 0.3331, 0, 0.6756], ["U", "2a", 0, 0, 0], ["O", "4i", 0.1206, 0, 0.2394], ["Cl", "8j", 0.1009, 0.2543, 0.7945]], "relaxed_in": "r²SCAN+rVV10", "before_relaxation": {"source": "a measured one from the Crystallography Open Database", "space_group": "C2/m", "cell": {"a": 11.829, "b": 7.648, "c": 5.781, "beta": 100.38}, "sites": [["Cs", "4i", 0.335, 0, 0.6791], ["U", "2a", 0, 0, 0], ["O", "4i", 0.1185, 0, 0.2374], ["Cl", "8j", 0.1019, 0.2527, 0.7934]]}}, "notes_on_the_results": {"notes": ["The relaxed crystal is itself among the listed phases, one from the Materials Project, and the Materials Project or the COD lists a sample in its space group.", "No moments survive from a start with parallel spins.", "The band gap is indirect, from Γ to the zone-boundary point k = (0, 0, 0.5). The least direct gap lies at Γ. Here k is in the reciprocal axes of the conventional cell."]}, "run_times": {"relaxation_and_ground_state": ["r²SCAN+rVV10 single point, 2 runs (9 atoms): 14 s (24 k-points) and 37 s (36 k-points, spin-polarised) on 4 vCPUs (AMD EPYC).", "r²SCAN+rVV10 single point (9 atoms, 180 k-points): 11 s on 16 vCPUs (AMD EPYC).", "r²SCAN+rVV10 relaxation (9 atoms, 36 k-points, 6 steps): 32 s on 16 vCPUs (AMD EPYC).", "r²SCAN+rVV10 single point with band energies (9 atoms, 36 k-points, bands at 84 k-points): 9 s on 16 vCPUs (AMD EPYC).", "r²SCAN+rVV10 single point with band energies (9 atoms, 36 k-points, bands at 26 k-points): 21 s on 4 vCPUs (AMD EPYC).", "r²SCAN+rVV10+SOC single point with band energies, 2 runs (9 atoms, 24 k-points): 21 s (bands at 12 k-points) and 1.8 min (with a search for the band edges over many further k-points) on 16 vCPUs (AMD EPYC).", "Together these used 53 vCPU-minutes."]}}